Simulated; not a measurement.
{"formula": "BeAl6O10", "space_group": "P2_1/c", "property": "formation and cohesive energy", "units": {"formation energy": "eV per atom", "cohesive energy": "eV per atom"}, "notes": ["These energies are for 0 K, without zero-point motion, and without spin–orbit coupling unless their method names it.", "The starting structure is a measured one from the Crystallography Open Database, with 136 atoms in the primitive cell.", "A method without structure_from relaxed the crystal itself. Its time sums all of its runs on this crystal, with any search of magnetic orders. A method with structure_from starts from that ground state, whose runs its time leaves out, and so does one with relaxed_again_from, which then relaxes the crystal by its own method. Runs on elements and free atoms, which many crystals share, are mostly left out too. Machines differ, so like runs' times can differ severalfold. K-points are counted before symmetry."], "calculated": {"learned potentials": [{"method": "MACE-MPA-0 (a learned potential that was trained on PBE), at its own relaxed structure and not DFT's", "program": "UPET 0.3.1; MACE 0.3.16; ASE 3.30", "values": {"formation energy": -2.938}, "vCPU_hours": 1.8, "longest_run": "The learned potentials MACE-MPA-0, PET-MAD, PET-OMat and PET-OMATPES, relaxation in each (136 atoms): 2.4 min on 16 vCPUs (AMD EPYC)", "time_is_shared_with": ["PET-MAD", "PET-OMATPES", "PET-OMat"]}, {"method": "PET-MAD (a learned potential that was trained on r²SCAN), at its own relaxed structure and not DFT's", "program": "UPET 0.3.1; MACE 0.3.16; ASE 3.30", "values": {"formation energy": -3.273}, "vCPU_hours": 1.8, "longest_run": "The learned potentials MACE-MPA-0, PET-MAD, PET-OMat and PET-OMATPES, relaxation in each (136 atoms): 2.4 min on 16 vCPUs (AMD EPYC)", "time_is_shared_with": ["PET-OMATPES", "PET-OMat", "MACE-MPA-0"]}, {"method": "PET-OMat (a learned potential that was trained on PBE), at its own relaxed structure and not DFT's", "program": "UPET 0.3.1; MACE 0.3.16; ASE 3.30", "values": {"formation energy": -2.986}, "vCPU_hours": 1.8, "longest_run": "The learned potentials MACE-MPA-0, PET-MAD, PET-OMat and PET-OMATPES, relaxation in each (136 atoms): 2.4 min on 16 vCPUs (AMD EPYC)", "time_is_shared_with": ["PET-MAD", "PET-OMATPES", "MACE-MPA-0"]}, {"method": "PET-OMATPES (a learned potential that was trained on r²SCAN), at its own relaxed structure and not DFT's", "program": "UPET 0.3.1; MACE 0.3.16; ASE 3.30", "values": {"formation energy": -3.285}, "vCPU_hours": 1.8, "longest_run": "The learned potentials MACE-MPA-0, PET-MAD, PET-OMat and PET-OMATPES, relaxation in each (136 atoms): 2.4 min on 16 vCPUs (AMD EPYC)", "time_is_shared_with": ["PET-MAD", "PET-OMat", "MACE-MPA-0"]}], "the local density approximation": [{"method": "LDA", "program": "our DFT code", "notes": ["Its PAW files were made for PBE, and in tests two programs' LDA formation energies typically differed by 0.01 eV per atom, and by 0.02 in oxides."], "values": {"formation energy": -3.374}, "vCPU_hours": 1.1, "longest_run": "Our DFT code, LDA single point with band energies (136 atoms, 8 k-points, bands at 54 k-points): 82 s on 16 vCPUs (Intel Xeon)"}], "GGAs": [{"method": "BLYP", "program": "our DFT code", "values": {"formation energy": -3.169}, "vCPU_hours": 1.3, "longest_run": "Our DFT code, BLYP single point with band energies (136 atoms, 8 k-points, bands at 21 k-points): 1.9 min on 16 vCPUs (Intel Xeon)"}, {"method": "PBE", "program": "VASP 6.6.1", "values": {"formation energy": -2.959}}, {"method": "PBE", "program": "our DFT code", "values": {"formation energy": -2.957}, "vCPU_hours": 1.2, "longest_run": "Our DFT code, PBE single point (136 atoms, 36 k-points): 75 s on 16 vCPUs (Intel Xeon)"}, {"method": "PBEsol", "program": "our DFT code", "values": {"formation energy": -3.058}, "vCPU_hours": 1.1, "longest_run": "Our DFT code, PBEsol single point with band energies (136 atoms, 8 k-points, bands at 54 k-points): 86 s on 16 vCPUs (Intel Xeon)"}, {"method": "PBEsol", "program": "VASP 6.6.1", "values": {"formation energy": -3.067}}, {"method": "revPBE", "program": "our DFT code", "values": {"formation energy": -2.787}, "vCPU_hours": 0.97, "longest_run": "Our DFT code, revPBE single point with band energies (136 atoms, 8 k-points, bands at 35 k-points): 61 s on 16 vCPUs (Intel Xeon)"}, {"method": "RPBE", "program": "our DFT code", "values": {"formation energy": -2.766}, "vCPU_hours": 1.0, "longest_run": "Our DFT code, RPBE single point with band energies (136 atoms, 8 k-points, bands at 35 k-points): 69 s on 16 vCPUs (Intel Xeon)"}], "GGAs with dispersion forces": [{"method": "BEEF-vdW", "program": "VASP 6.6.1", "values": {"formation energy": -2.999}}, {"method": "optB86b-vdW", "program": "VASP 6.6.1", "values": {"formation energy": -3.195}}, {"method": "optB88-vdW", "program": "VASP 6.6.1", "values": {"formation energy": -3.309}}, {"method": "PBE+D3", "program": "our DFT code", "values": {"formation energy": -3.032}, "vCPU_hours": 1.3, "longest_run": "Our DFT code, PBE+D3 single point with band energies (136 atoms, 8 k-points, bands at 54 k-points): 95 s on 16 vCPUs (Intel Xeon)"}, {"method": "rev-vdW-DF2", "program": "VASP 6.6.1", "values": {"formation energy": -3.188}}, {"method": "revPBE+D3", "program": "our DFT code", "values": {"formation energy": -2.938}, "vCPU_hours": 0.95, "longest_run": "Our DFT code, revPBE+D3 single point with band energies (136 atoms, 8 k-points, bands at 54 k-points): 67 s on 16 vCPUs (AMD EPYC)"}, {"method": "rVV10", "program": "VASP 6.6.1", "values": {"formation energy": -3.175}}, {"method": "vdW-DF-cx", "program": "VASP 6.6.1", "values": {"formation energy": -3.137}}, {"method": "vdW-DF2", "program": "VASP 6.6.1", "values": {"formation energy": -3.342}}, {"method": "vdW-DF3-opt2", "program": "VASP 6.6.1", "values": {"formation energy": -3.224}}, {"method": "BEEF-vdW, with its ensemble's spread", "program": "VASP 6.6.1", "relaxed_again_from": "r²SCAN", "uncertainty_of_the_calculation": {"formation energy": 0.37}, "values": {"formation energy": -2.999}}], "meta-GGAs": [{"method": "LAK", "program": "VASP 6.6.1", "values": {"formation energy": -3.238}}, {"method": "MS2", "program": "VASP 6.6.1", "values": {"formation energy": -3.121}}, {"method": "revTPSS", "program": "VASP 6.6.1", "notes": ["In our tests this functional took one or more elements, which it isn't run on, to energies that seem too low by over 0.1 eV per atom. A compound could do the same."], "values": {"formation energy": -3.051}}, {"method": "r²SCAN", "program": "our DFT code", "values": {"formation energy": -3.272, "cohesive energy": 6.43}, "vCPU_hours": 1.7, "longest_run": "Our DFT code, r²SCAN single point with band energies (136 atoms, 8 k-points, bands at 54 k-points): 3.4 min on 16 vCPUs (Intel Xeon)"}, {"method": "r²SCAN", "program": "VASP 6.6.1", "values": {"formation energy": -3.287, "cohesive energy": 6.43}}, {"method": "r²SCAN+D3", "program": "our DFT code", "values": {"formation energy": -3.309}, "vCPU_hours": 1.7, "longest_run": "Our DFT code, r²SCAN+D3 single point (136 atoms, 36 k-points): 1.9 min on 16 vCPUs (Intel Xeon)"}, {"method": "r²SCAN+D4", "program": "our DFT code", "values": {"formation energy": -3.321}, "vCPU_hours": 2.6, "longest_run": "Our DFT code, r²SCAN+D4 single point with band energies (136 atoms, 8 k-points, bands at 54 k-points): 3.6 min on 16 vCPUs (Intel Xeon)"}, {"method": "r²SCAN+rVV10", "program": "our DFT code", "values": {"formation energy": -3.326, "cohesive energy": 6.55}, "vCPU_hours": 1.2, "longest_run": "Our DFT code, r²SCAN+rVV10 single point with band energies (136 atoms, 8 k-points, bands at 54 k-points): 87 s on 16 vCPUs (AMD EPYC)"}, {"method": "SCAN", "program": "VASP 6.6.1", "values": {"formation energy": -3.327}}], "hybrid functionals": [{"method": "B3LYP", "program": "our DFT code", "values": {"formation energy": -3.35}, "vCPU_hours": 6.5, "longest_run": "Our DFT code, B3LYP relaxation (136 atoms, 4 k-points, 5 steps): 6.0 min on 32 vCPUs (Intel Xeon)"}, {"method": "HSE06", "program": "our DFT code", "values": {"formation energy": -3.124}, "vCPU_hours": 4.9, "longest_run": "Our DFT code, HSE06 relaxation (136 atoms, 4 k-points, 5 steps): 4.0 min on 32 vCPUs (Intel Xeon)"}, {"method": "HSE06", "program": "VASP 6.6.1", "values": {"formation energy": -3.118}}, {"method": "HSE06+D3", "program": "our DFT code", "values": {"formation energy": -3.19}, "vCPU_hours": 4.0, "longest_run": "Our DFT code, r²SCAN+rVV10 single point (136 atoms, 36 k-points): 2.3 min on 16 vCPUs (Intel Xeon)"}, {"method": "HSEsol", "program": "our DFT code", "values": {"formation energy": -3.224}, "vCPU_hours": 27, "longest_run": "Our DFT code, HSEsol relaxation (136 atoms, 4 k-points, 5 steps): 37 min on 32 vCPUs (Intel Xeon)"}, {"method": "PBE0", "program": "our DFT code", "values": {"formation energy": -3.139}, "vCPU_hours": 5.6, "longest_run": "Our DFT code, PBE0 relaxation (136 atoms, 4 k-points, 4 steps): 5.6 min on 32 vCPUs (Intel Xeon)"}, {"method": "r²SCAN0", "program": "our DFT code", "values": {"formation energy": -3.35}, "vCPU_hours": 6.1, "longest_run": "Our DFT code, r²SCAN single point with band energies (136 atoms, 8 k-points, bands at 54 k-points): 5.2 min on 16 vCPUs (Intel Xeon)"}, {"method": "r²SCANh", "program": "our DFT code", "values": {"formation energy": -3.304}, "vCPU_hours": 6.8, "longest_run": "Our DFT code, r²SCANh relaxation (136 atoms, 4 k-points, 5 steps): 7.7 min on 32 vCPUs (Intel Xeon)"}]}, "without_a_value": [{"methods": ["AM05 in VASP"], "why": "It ran, and gave no value of this that we count. Its report says: Elemental O couldn't be calculated in AM05, so there is no formation energy."}, {"methods": ["r²SCAN in ABINIT"], "why": "It gave no result. Our own script stopped ABINIT's run of band energies, because its log had been silent for 30 minutes. But ABINIT logs only the first k-point of such a run, so it was probably still working. That is listed as an error, though the stop was ours."}, {"methods": ["r²SCAN-L in VASP"], "why": "Our set-up doesn't run it."}, {"methods": ["OFR2 in VASP"], "why": "Our set-up doesn't run it."}, {"methods": ["AFQMC on cohesion, on r²SCAN in our DFT code"], "why": "Our set-up doesn't run it: Its cell has over 96 electrons to be walked, which is too many for the memory that a run is given here, in the larger basis that a cohesive energy needs."}, {"methods": ["diffusion Monte Carlo on cohesion, on r²SCAN in our DFT code"], "why": "Our set-up doesn't run it: The orbitals of this crystal for diffusion Monte Carlo could need more than the 108 GiB of memory that it is given here."}, {"methods": ["the RPA on formation and cohesion, on r²SCAN in our DFT code"], "why": "Our set-up doesn't run it: For the cell of this crystal, with 136 atoms in 1178 Å³, one of the RPA's runs could outlast the 20 hours on 32 vCPUs that a run is given here. The time also goes by a cell's electrons and its symmetry."}]}